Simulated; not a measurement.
{"formula": "La3MgAlS7", "space_group": "P6_3", "property": "spontaneous polarisation and its reversal", "method": {"name": "r²SCAN, by the Berry phase along a path from a relaxed non-polar structure, at 0 K", "program": "The DFT code, with our own scripts for that structure, the path, the branch and the barrier", "known_error": "The error of these figures isn't known, since our tests against measurement counted no such run."}, "notes": ["Of four far references that were found, DFT was given only the two that a learned potential, PET-OMat, chose after relaxing each itself. No value here is the potential's.", "References were sought only in the crystal's primitive cell. An antipolar order that needs a larger cell wasn't tried, and could lie far lower, even below the crystal.", "The search can miss a real ferroelectric, as in our tests it did NaNO₂, which reverses by turning its groups.", "The remaining notes are on the crystal's structure and ground state.", "The gap in r²SCAN is typically 20 to 30% too narrow, by our tests."], "caution": "Some of these results are doubtful; see the notes after them.", "values": {"spontaneous_polarisation_μC_per_cm2": null, "switching_barrier_upper_bound_meV_per_atom": null, "polar_well_depth_upper_bound_meV_per_atom": null, "ideal_switching_field_upper_bound_MV_per_cm": null}, "structure": {"cell": {"a": 10.251, "c": 6.116}, "sites": [["La", "6c", 0.1396, 0.376, 0], ["Mg", "2a", 0, 0, 0.2909], ["Al", "2b", "1/3", "2/3", 0.4201], ["S", "2b", "1/3", "2/3", 0.7834], ["S", "6c", 0.0886, 0.234, 0.5473], ["S", "6c", 0.1031, 0.5833, 0.2743]], "relaxed_in": "r²SCAN", "starting_structure": "a calculated one from the Materials Project"}, "ground_state": {"method": "r²SCAN", "program": "dft", "energy_above_hull_meV_per_atom": 0, "magnetic_order": "none"}, "notes_on_the_results": {"notes": ["This run failed a check, so its figures are only in these notes, as calculated, and aren't given as values. The route that was found is so long and so high that it says little of the crystal's own polarisation.", "The polarisation came out as 47.7 μC/cm², along +c. The polarisation is the change from the reference, a non-polar structure halfway to the reversed crystal, on the one branch that the Berry phase follows over 11 points of a path from there to the crystal, which are interpolated and not relaxed. It is the charge that this route carries, and one that moves other atoms, or turns whole molecules, can give another size or the opposite sign.", "Relaxed with its symmetry held, the reference has space group P6_3/m, and came out 200 meV per atom above the crystal.", "With its own axes and origin, it has a = 10.912 Å and c = 5.365 Å, with La at 6h (0.3741, 0.0973, 0.25), Mg at 2b (0, 0, 0), Al at 2c (1/3, 2/3, 0.25), S at 2d (2/3, 1/3, 0.25), S at 6h (0.0732, 0.8467, 0.25) and S at 6h (0.1026, 0.5701, 0.25).", "From the reference to the crystal, the crystal's sites move along the polarisation by La +0.66, Mg +0.91, Al +0.17, S1 −0.67, S2 +0.95 and S3 −0.72 Å, measured from the mean of the S atoms.", "Barrier to reversal: 200 meV per atom, since the reference is the top of the path. Another route could be easier.", "Ideal switching field: 81.2 MV/cm, from the path's steepest slope of the energy against the polarisation, with the whole crystal turning over at once. Real crystals switch at far lower fields, by moving the walls between domains, if they don't break down first.", "The path has a gap at every point that was calculated, and the reference's is 1.75 eV.", "Another reference, in space group P-1, lies 206 meV per atom above the crystal. Its unrelaxed path's barrier is 212 meV per atom. By that route the polarisation would be 22.7 μC/cm² along −c, since other atoms end in other places, and so more or less charge is carried across the crystal.", "The search found only far references, which take a large shear, or a shift of over 1.2 Å for some atom or 0.56 Å as a root mean square. A real crystal may well not switch by so long a route."]}, "run_times": {"this_property": ["The learned potential PET-OMat, screening of polarisation-switching paths (24 atoms, 4 paths): 18 s on 4 vCPUs (AMD EPYC).", "r²SCAN relaxation, 4 runs (24 atoms): from 8 s (45 k-points, 2 steps) to 52 s (24 k-points, 12 steps) on 16 vCPUs (Intel Xeon), summing to 1.9 min.", "r²SCAN single point, 2 runs (24 atoms): 13 s (80 k-points) and 15 s (112 k-points) on 16 vCPUs.", "r²SCAN single point with band energies, 4 runs (24 atoms): from 14 s (45 k-points, bands at 16 k-points) to 24 s (24 k-points, bands at 52 k-points) on 16 vCPUs (Intel Xeon), summing to 77 s.", "r²SCAN single point with Berry-phase polarisation, 12 runs (24 atoms): from 15 s to 56 s (both of those: 54 k-points) on 4 vCPUs, summing to 6.2 min.", "r²SCAN single point with Berry-phase polarisation, 9 runs (24 atoms, 80 k-points): 17 to 49 s each on 16 vCPUs, summing to 4.3 min.", "Together these used 2.5 vCPU-hours."]}}